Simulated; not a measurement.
{"formula": "MnV2O4", "space_group": "Fd-3m", "property": "the elastic constants, and the bulk, shear and Young's moduli, in a hybrid", "method": {"name": "small strains in a hybrid, starting from the crystal as relaxed in r²SCANh", "program": "dft", "run_in": "r²SCANh", "in_general": "The crystal is strained slightly along each independent direction, in the hybrid that relaxed it and its own magnetic order. Each cell's atoms are relaxed on a coarse k-mesh, and r²SCAN's change of stress on a fine one corrects for that, except in a magnetic or correlated insulator, or where a strain nearly closes r²SCAN's gap. The moduli are Hill's means at 0 K. The DFT code relaxes the crystal and each strained cell's atoms, and gives the stresses. Our own scripts combine them and fit the constants."}, "caution": "Some of these results are doubtful; see the notes after them.", "values": {"bulk_modulus_in_GPa": null, "shear_modulus_in_GPa": null, "Young's_modulus_in_GPa": null}, "structure": {"origin_choice": 2, "cell": {"a": 8.49}, "sites": [["Mn", "8a", 0.125, 0.125, 0.125], ["V", "16d", 0.5, 0.5, 0.5], ["O", "32e", 0.2626, 0.2626, 0.2626]], "relaxed_in": "r²SCANh", "starting_structure": "a measured one from the Crystallography Open Database"}, "notes_on_the_results": {"notes": ["There are no reliable elastic constants in r²SCANh. A strained cell lies 2.8 meV per atom lower than it would if its stress were linear in the strain, so the stresses give no reliable elastic constants. That can happen where a strain lets an open shell's orbitals or spins settle into another state, or where the crystal is near an instability.", "A linear fit to the stresses all the same gives, in GPa, C₁₁ = 181, C₁₂ = 200, C₄₄ = 73.7 (atoms relaxed under strains of about 1%, averaged over magnetic domains). By those the crystal would be mechanically unstable. These numbers may be far off, and don't count as results."]}, "run_times": {"this_calculation": ["r²SCANh relaxation in a fixed cell for the elastic constants, 5 runs (14 atoms, 4×4×4 k-mesh, spin-polarised): from 45 s (2 steps) to 3.6 min (12 steps) on 16 vCPUs, summing to 12 min."]}}